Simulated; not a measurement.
{"formula": "Hg2CdZnS4", "space_group": "I-42m", "property": "band gap under pressure", "method": {"name": "r²SCAN, from cells of slightly less and more volume with the shape and atoms relaxed, at 0 K", "program": "dft", "known_error": "In our tests of r²SCAN on nine mostly stiff crystals without moments, the gap's dE/d ln V was on average 1.0 eV from the measured one and its dE/dP 7 meV per GPa, though a soft crystal's error per GPa can be many times that."}, "notes": ["The slopes leave out spin–orbit coupling, which can change them."], "caution": "The crystal's structure or ground state is in some doubt; see the notes after the results.", "structure": {"cell": {"a": 5.783, "c": 11.514}, "sites": [["Hg", "4d", 0, 0.5, 0.25], ["Cd", "2a", 0, 0, 0], ["Zn", "2b", 0, 0, 0.5], ["S", "8i", 0.2349, 0.2349, 0.3835]], "relaxed_in": "r²SCAN", "starting_structure": "a calculated one from the Alexandria database"}, "values": {"gap_slope_with_pressure_meV_per_GPa": 33.3, "gap_slope_with_log_volume_eV": -2.12, "least_direct_gap_slope_with_log_volume_eV": -2.12, "hydrostatic_bulk_modulus_GPa": 63.7}, "ground_state": {"method": "r²SCAN", "program": "dft", "energy_above_hull_meV_per_atom": 24, "band_gap_eV": 0.76, "band_gap_with_spin_orbit_eV": 0.75, "magnetic_order": "none"}, "notes_on_the_results": {"notes": ["With 2% less and more volume (steps of 0.02 in ln V), and the shape and atoms relaxed, the pressure changes by +1.33 and −1.22 GPa, which is a bulk modulus of 63.7 GPa. Each 1% of volume changes a by 0.32% and c by 0.35%.", "The r²SCAN gap changes by +42 meV when squeezed and by −43 meV when stretched, so dE/d ln V is −2.12 eV and dE/dP is 33.3 meV per GPa.", "The gap stays direct, so the least direct gap has nearly the same slope.", "The remaining notes are on the crystal's structure and ground state.", "Without spin–orbit coupling, a narrow gap in r²SCAN of a compound of Sb, Te, Hg or Tl can be too wide as well as too narrow."]}, "run_times": {"this_property": ["r²SCAN relaxation in a fixed cell, 5 runs (8 atoms, 200 k-points): from 9 s (1 step) to 14 s (2 steps) on 4 vCPUs (AMD EPYC), summing to 55 s.", "r²SCAN single point with band energies, 3 runs (8 atoms, 147 k-points, bands at 37 k-points): 8 to 13 s each on 4 vCPUs (AMD EPYC), summing to 33 s.", "Together these used 5.9 vCPU-minutes."]}}